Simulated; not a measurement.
{"formula": "Sr2SiSe2S2", "space_group": "P2_1/m", "property": "lattice thermal conductivity", "of": {"temperature_K": 300}, "method": {"name": "the phonons' Boltzmann equation with three-phonon, four-phonon and isotope scattering, and wave-like tunnelling between branches, on forces from r²SCAN+rVV10", "program": "The DFT code, phono3py 4.13 and FourPhonon 1.3, with our own scripts for the force constants", "known_error": "In our test of r²SCAN near 300 K on 7 crystals with such strongly damped phonons, it was typically a factor of 1.4 from the measured value, and mostly too low."}, "notes": ["Se and S are ordered here on sites with like surroundings, over which a real sample may mix them at random. The conductivity is the ordered model's. Scattering by disorder is left out, so the disordered alloy's may be several times lower, above all where it mixes unlike masses.", "The conductivity is a mean over directions, for the perfect lattice as it is at 0 K, whether or not that survives to this temperature.", "The force constants were fitted to the forces in 100 randomly displaced supercells, with Born charges found by perturbation theory with r²SCAN.", "The strongest bonds set the cubic forces' share, which says little of a loosely held atom.", "The carriers' medians are weighted by the heat that each mode carries, and that of the free path needn't be the product of the other two. These medians follow whichever modes still carry the heat, so more scattering can raise them.", "Branches are counted from the lowest at each wavevector.", "The phonons' mesh has 567 wavevectors, and a listed mode's share of the heat is that of all its equivalent wavevectors together. The modes nearest Γ also stand for the longer waves that the mesh misses, so their shares, and those of the lowest frequencies, depend on the mesh. The four-phonon rates are sampled at random, so the lifetime and share of a mode that is scattered mostly that way can be far off.", "Tunnelling between branches is in the conductivity, and is left out of the shares of the heat and of the medians.", "An element's sites are numbered in the order in which the structure lists them.", "Wavevectors q are in the reciprocal axes of the conventional cell.", "The remaining notes are on the crystal's structure and ground state.", "The gap in r²SCAN+rVV10 is typically 20 to 30% too narrow, by our tests."], "caution": "Some of these results are doubtful; see the notes after them.", "structure": {"cell": {"a": 6.773, "b": 6.647, "c": 8.355, "beta": 108.03}, "sites": [["Sr", "2e", 0.219, 0.25, 0.0514], ["Sr", "2e", 0.2517, 0.25, 0.5631], ["Si", "2e", 0.7838, 0.25, 0.2013], ["Se", "2e", 0.591, 0.25, 0.3802], ["Se", "2e", 0.6127, 0.25, 0.9221], ["S", "4f", 0.0112, 0.5011, 0.7425]], "relaxed_in": "r²SCAN+rVV10", "starting_structure": "a guess, made by putting other elements into another crystal's structure, and relaxing or resizing it with learned potentials"}, "values": {"conductivity_W_per_m_K": 0.91, "conductivity_by_axis_W_per_m_K": {"a": 0.81, "b": 1.0, "c": 0.92}, "isotopically_pure_conductivity_W_per_m_K": 0.92, "conductivity_in_100_nm_grains_W_per_m_K": 0.75, "conductivity_by_axis_within_one_100_nm_grain_W_per_m_K": {"a": 0.65, "b": 0.89, "c": 0.71}, "frequency_below_which_heat_is_carried_in_100_nm_grains_cm-1": {"50%": 42, "90%": 181}, "percent_of_heat_by_the_lowest_three_branches_in_100_nm_grains": 59, "lattice_thermal_diffusivity_mm2_per_s": 0.62, "isochoric_heat_capacity_MJ_per_m3_K": 1.47, "heat_carriers": {"median_free_path_nm": 11, "median_speed_km_per_s": 2.1, "median_lifetime_ps": 4.9, "percent_of_heat_capacity_that_carries_half_the_heat": 0.71}, "frequency_below_which_heat_is_carried_cm-1": {"50%": 34, "90%": 170}, "percent_of_heat_by_frequency_cm-1": {"0 to 25": 35, "25 to 50": 31, "50 to 75": 9, "75 to 100": 5, "100 to 125": 3, "125 to 150": 4, "150 to 175": 4, "175 to 200": 4, "200 to 225": 1, "over 225": 5}, "percent_of_heat_by_branch": {"1": 29, "2": 24, "3": 14, "4": 3, "5": 1, "6": 1, "7 to 42": 28}, "modes_that_carry_the_most_heat": [{"branch": 1, "at": "q = (1/9, 0, −1/7)", "equivalent_wavevectors": 2, "frequency_cm-1": 13, "speed_km_per_s": 2.4, "lifetime_ps": 75, "percent_of_heat": 4.3}, {"branch": 3, "at": "q = (1/9, 0, 0)", "equivalent_wavevectors": 2, "frequency_cm-1": 22, "speed_km_per_s": 3.8, "lifetime_ps": 24, "percent_of_heat": 3.3}, {"branch": 2, "at": "q = (0, 0, 1/7)", "equivalent_wavevectors": 2, "frequency_cm-1": 16, "speed_km_per_s": 3.6, "lifetime_ps": 25, "percent_of_heat": 3.2}, {"branch": 3, "at": "q = (0, 0, 1/7)", "equivalent_wavevectors": 2, "frequency_cm-1": 26, "speed_km_per_s": 4.3, "lifetime_ps": 12, "percent_of_heat": 2.3}, {"branch": 2, "at": "q = (0, 1/9, 0)", "equivalent_wavevectors": 2, "frequency_cm-1": 13, "speed_km_per_s": 2.4, "lifetime_ps": 41, "percent_of_heat": 2.2}, {"branch": 1, "at": "q = (1/9, 0, 1/7)", "equivalent_wavevectors": 2, "frequency_cm-1": 18, "speed_km_per_s": 2.2, "lifetime_ps": 58, "percent_of_heat": 2.1}, {"branch": 1, "at": "q = (0, 1/9, 1/7)", "equivalent_wavevectors": 4, "frequency_cm-1": 19, "speed_km_per_s": 2.7, "lifetime_ps": 15, "percent_of_heat": 1.8}, {"branch": 1, "at": "q = (1/9, 1/9, 1/7)", "equivalent_wavevectors": 4, "frequency_cm-1": 21, "speed_km_per_s": 2.1, "lifetime_ps": 25, "percent_of_heat": 1.6}], "heat_capacity_weighted_anharmonic_linewidth_percent_of_frequency": 4.2, "that_linewidth_without_four_phonon_scattering_percent": 2.7, "cubic_forces_at_classical_thermal_displacements_percent_of_harmonic": 18, "four_phonon_percent_of_heat_carrying_phonons_scattering": 23, "tunnelling_percent_of_conductivity": 16}, "ground_state": {"method": "r²SCAN+rVV10", "program": "dft", "energy_above_hull_meV_per_atom": 0, "magnetic_order": "none"}, "notes_on_the_results": {"notes": ["The conductivity would be 43% higher without four-phonon scattering, and unchanged in the relaxation-time approximation.", "Our own correction for the longest sound waves, which phono3py's mesh samples poorly, gives 12% of the conductivity.", "The grains' walls are taken to scatter every phonon. The conductivity in grains includes 0.15 W/(m K) of tunnelling, which was calculated again with the walls' scattering added to the modes' widths. The values by axis within one grain include tunnelling.", "Tunnelling isn't calculated again for the mean values without four-phonon scattering and with one isotope of each element, but is held at 0.15 W/(m K).", "By the fitted force constants, the lowest optical mode at Γ is 38 cm⁻¹, moving the atoms mostly along b, with 52% of its kinetic energy on Se (36% on Se2 and 17% on Se1) and 38% on Sr (26% on Sr2 and 12% on Sr1); and the lowest mode of the waves that double the cell, at q = (1/2, 0, 0), is 32 cm⁻¹, moving the atoms mostly along b, with 80% of its kinetic energy on Sr (40% on Sr1 and 39% on Sr2) and 18% on S. Under 40 cm⁻¹ the fit can be off by tens of cm⁻¹, and can hide a weak instability. A mode can be low because its atoms are heavy, so these shares needn't show which atom is held most loosely.", "At 300 K its phonons are strongly damped. Heat then also shifts their frequencies, which is left out, and can change the value by a third or more.", "A separate calculation of its harmonic spectrum, by frozen waves, found no imaginary mode at its own wavevectors."]}, "run_times": {"this_property": ["Drawing of randomly displaced supercells: 2 s on 4 vCPUs (Intel Xeon).", "r²SCAN+rVV10 single point, 104 runs: from 7 s (56 atoms, 4 k-points) to 31 s (70 atoms, 12 k-points) on 16 vCPUs (AMD EPYC), summing to 27 min.", "r²SCAN DFPT permittivity and Born charges with their ground state (14 atoms, 24 k-points, further k-points of its own for the field's response): 23 s on 16 vCPUs (AMD EPYC).", "phono3py and FourPhonon, phonon Boltzmann transport with three-phonon scattering and randomly sampled four-phonon processes, after a fit of force constants to given forces (14 atoms, 567 three-phonon q-points): 4.9 min on 16 vCPUs (AMD EPYC).", "Together these used 8.5 vCPU-hours."]}}